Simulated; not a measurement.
{"subject": "A step of wet etching: the Si–Si bond of SiF₃–SiH₂OH, attacked in water by OH⁻, with 3 further water molecules", "context": "The cluster is a free molecule that stands for one site of silicon, with no lattice to hold it. The etchant is met in TMAH, KOH and ammonia baths. Clusters and etchants are crossed systematically, so this needn't be a workable etch, and one step's rate isn't a film's etch rate.", "cluster_smiles": "O[SiH2:2][Si:1](F)(F)F", "etchant_smiles": "[OH-:3]", "numbered_atoms": "1 is the centre, 2 leaves it, and 3 or an atom like it attacks. Protons on N, O, S and halogens are free to move, so the names are of the starting forms.", "total_charge": -1, "method": {"search": "A learned potential (OrbMol-v2), with a correction for the solvent that we fitted to DFT, searched at random for the complexes, intermediates and saddles, with protons passing directly or by way of the other molecules. It kept only paths on which the named etchant breaks the named bond, though a water may bind the centre too, and which leave the cluster's other bonds whole. So an attack by another of the molecules, on another bond or on a capping group may be faster. Most of that search ran on a quicker network that we taught to copy the potential, which then refined the lowest. All structures are closed shells, so no path by way of radicals, or of the solid's own electrons and holes, was searched.", "structures_and_vibrations": "B3LYP-D4 in PySCF, in a C-PCM continuum of water with SMD's radii (but at least 2 Å for metals), then converged the lowest candidates, followed each saddle downhill to both its ends by relaxations in short steps, and gave the vibrations, by differences of its forces. Its basis is def2-SVP on H to F, and def2-TZVP on heavier atoms without the main groups' f functions, with diffuse functions on N, chalcogens and halogens. Every structure, vibration and energy here is from DFT or beyond. ", "energies": "Final energies are single points by PySCF, in the def2-TZVPD basis with density fitting, in SMD's continuum of water at 25 °C, with SMD18's radii for Br and I and at least 2 Å for each metal. Elements past Kr have def2's scalar-relativistic core potentials, and there is no other relativity, no spin–orbit coupling and no counterpoise correction. The second continuum is C-PCM, with 1.2 times the van der Waals radii (1.32 Å for H, and at least 2.4 Å for metals) and no surface tensions. The values in a vacuum are on the same structures. There most ions with two or more negative charges don't bind their last electrons, which only the basis holds in. CCSD(T) is a composite estimate of its basis limit in a vacuum, with ωB97M-V's solvation energy added: Hartree–Fock in quadruple zeta, MP2's correlation extrapolated from triple and quadruple zeta (both by PySCF), and Psi4's DLPNO-CCSD(T) less its local MP2 in triple zeta, with its normal cut-offs, but for a tight one on pairs and looser ones on triples. The bases are jun-cc-pV(n+d)Z for H, B to F and Al to Cl, cc-pwCVnZ for the d block, and aug-cc-pwCVnZ less its highest diffuse shell for the heavier p block, with core potentials from Cu on. The d block's outer cores and the heavier p block's d shells are correlated, and other cores are frozen. On 14 small reactions of ours, the local approximation was 0.014 eV (0.6% of their mean size) from canonical CCSD(T) on average, and at most 0.04 eV (3%), and bound every complex a little too weakly.", "charges_and_bond_orders": "Charges, Wiberg's bond orders (both in intrinsic atomic orbitals) and frontier levels are ωB97M-V's in SMD. Atoms are numbered by their lines in that point's own structure, and angles are in degrees.", "free_energies": "A free energy adds to each method's energy the zero-point and thermal terms of a rigid rotor and harmonic oscillator, with Grimme's free-rotor entropy for soft modes, at 1 mol/L. Each state is the lowest arrangement that was found for it, with no symmetry number or entropy of conformers, so values are for one bond. Changes of conformer and of hydrogen bonds, the moves of protons away from an intermediate's centre or within the reactants' and products' complexes, and a metal's uptake of water are all taken to be fast.", "barriers_and_rates": "The barrier is the largest rise in free energy along the path, from the separate reactants, their complex, or any intermediate that is reached before that rise's top. B3LYP-D4, with estimated thermal terms, judges which minima off the path are so reached. But where such a minimum seemed deep enough to raise the barrier, and its way in lay within about 30 kJ/mol of that top, ωB97M-V at 25 °C settles it for all methods. Every method's barrier is along the path that is lowest by ωB97M-V, which needn't be its own lowest. Rates are Eyring's, with no tunnelling or recrossing. The continuum is that of pure water at 25 °C at every temperature, which is a rough stand-in for a hot or concentrated bath, and its own entropy is counted in the energy. Bringing molecules together costs a gas's entropy here, so a barrier from the separate reactants probably grows too fast with temperature, by roughly 15 kJ/mol in 100 K, and these rates give no reliable activation energy."}, "known_errors": "These calculations missed their check against measurements, in every method. On 31 measured rates of molecules in water, ωB97M-V's barriers are 13 kJ/mol (17%) off on average, which is over a hundredfold in rate. It orders 49 of 53 clearly different pairs of molecules' rates rightly, but its differences are about as far off as the measured ones are large. Against 19 etch rates of Si, Ge and their compounds, each taken as one site's barrier, it's 27 kJ/mol (30%) off, and orders only 16 of 21 clear pairs rightly, so it doesn't predict selectivities. Its 22 activation energies are 30 kJ/mol (51%) too low on average. No molecule tested an oxidation, fluoride's attack on Si, or any bond of Si or Ge but Si–O, and nothing tested HfO₂, ZrO₂, a low-k film or any III–V compound but AlN. For Si–Si and Si–H bonds, ωB97M-V's barriers are 4 kJ/mol (5%) off on average against five etch rates of silicon, in baths with no oxidant. Water's own path also runs in such a bath, so a barrier above water's doesn't mean that this etchant slows the step. In our own tests, three new searches in place of the one, with an earlier and less thorough way of following them up, moved 102 barriers by 4 kJ/mol (6%) on average, 13 of them by over 10, and by at most 26. Converging and vibrating the structures again in a triple-zeta basis on every atom moved 21 smaller cases' barriers by 1.2 kJ/mol (1.4%) on average, and by at most 4. The forces leave out the grid's response. Adding it, on a finer grid, moved 34 structures' free energies by 0.3 kJ/mol on average (0.4% of a typical barrier), and by at most 3.", "separate_reactants": {"about": "The zero of every level is the cluster alone at 1 mol/L, and the etchant together with its waters at 1 mol/L, each in the continuum.", "cluster": {"centre": "Si3", "centre's_charge": 1.65, "centre's_neighbours": [{"atoms": "Si3–Si2", "group": "SiH₂(O), which leaves", "length_ang": 2.35, "bond_order": 0.88, "charge": 0.85}, {"atoms": "Si3–F4", "group": "F", "length_ang": 1.604, "bond_order": 0.65, "charge": -0.58, "hydrogen_bonds_accepted": 0, "angle_from_the_leaving_atom": 114}, {"atoms": "Si3–F5", "group": "F", "length_ang": 1.604, "bond_order": 0.64, "charge": -0.58, "hydrogen_bonds_accepted": 0, "angle_from_the_leaving_atom": 114}, {"atoms": "Si3–F6", "group": "F", "length_ang": 1.605, "bond_order": 0.64, "charge": -0.58, "hydrogen_bonds_accepted": 0, "angle_from_the_leaving_atom": 113}], "highest_filled_eV": -10.71, "lowest_empty_eV": 0.582}, "etchant_with_its_waters": {"molecules": "OH⁻ + 3 H₂O", "highest_filled_eV": -9.85}}, "mechanism": "associative: the centre takes a new group, and the bond breaks afterwards", "lowest_path_found": [{"point": "the reactants' complex", "molecules": "Si₂H₂OF₃⁻ + 4 H₂O", "free_energy_at_25_C_kJ_per_mol": {"ωB97M-V": -26.6, "PBE0-D3(BJ)": -26.2, "r²SCAN-D4": -29.3, "LC-ωPBE-D3(BJ)": -21.4, "CCSD(T)": -27.5, "ωB97M-V in C-PCM": -27.4}, "energy_without_thermal_terms_by_ωB97M-V_kJ_per_mol": -90.5, "centre": "Si3", "centre's_charge": 1.59, "centre's_neighbours": [{"atoms": "Si3–Si2", "group": "SiH₂(O), which leaves", "length_ang": 2.361, "bond_order": 0.86, "charge": 0.84}, {"atoms": "Si3–F4", "group": "F", "length_ang": 1.614, "bond_order": 0.63, "charge": -0.58, "hydrogen_bonds_accepted": 0, "angle_from_the_leaving_atom": 115}, {"atoms": "Si3–F5", "group": "F", "length_ang": 1.613, "bond_order": 0.64, "charge": -0.58, "hydrogen_bonds_accepted": 0, "angle_from_the_leaving_atom": 115}, {"atoms": "Si3–F6", "group": "F", "length_ang": 1.613, "bond_order": 0.63, "charge": -0.58, "hydrogen_bonds_accepted": 0, "angle_from_the_leaving_atom": 114}]}, {"point": "saddle 1", "what": "Between the two ends of its descents, Si3–O9 forms and H18 moves from O9 to O1.", "unstable_mode_per_cm": "605i", "that_mode_mostly_changes": ["O1–H18", "O9–H18"], "free_energy_at_25_C_kJ_per_mol": {"ωB97M-V": -11.2, "PBE0-D3(BJ)": -11.6, "r²SCAN-D4": -17.1, "LC-ωPBE-D3(BJ)": -9.4, "CCSD(T)": -3.9, "ωB97M-V in C-PCM": -11.8}, "energy_without_thermal_terms_by_ωB97M-V_kJ_per_mol": -77.8, "centre": "Si3", "centre's_charge": 1.57, "centre's_neighbours": [{"atoms": "Si3–Si2", "group": "SiH₂(O), which leaves", "length_ang": 2.357, "bond_order": 0.86, "charge": 0.77}, {"atoms": "Si3–F4", "group": "F", "length_ang": 1.684, "bond_order": 0.53, "charge": -0.64, "hydrogen_bonds_accepted": 0, "angle_from_the_leaving_atom": 99}, {"atoms": "Si3–F5", "group": "F", "length_ang": 1.646, "bond_order": 0.58, "charge": -0.59, "hydrogen_bonds_accepted": 1, "angle_from_the_leaving_atom": 124}, {"atoms": "Si3–F6", "group": "F", "length_ang": 1.633, "bond_order": 0.6, "charge": -0.6, "hydrogen_bonds_accepted": 0, "angle_from_the_leaving_atom": 125}, {"atoms": "Si3–O9", "group": "OH₂", "length_ang": 1.979, "bond_order": 0.38, "charge": -0.78, "hydrogen_bonds_accepted": 0, "angle_from_the_leaving_atom": 82}], "other_changing_bonds": [{"atoms": "O1–H18", "length_ang": 1.326, "bond_order": 0.33}, {"atoms": "O9–H18", "length_ang": 1.132, "bond_order": 0.51}]}, {"point": "intermediate 1", "what": "an adduct", "molecules": "Si₂H₄O₂F₃⁻ + 3 H₂O", "free_energy_at_25_C_kJ_per_mol": {"ωB97M-V": -80.4, "PBE0-D3(BJ)": -73.8, "r²SCAN-D4": -78.7, "LC-ωPBE-D3(BJ)": -75.6, "CCSD(T)": -74.0, "ωB97M-V in C-PCM": -85.4}, "energy_without_thermal_terms_by_ωB97M-V_kJ_per_mol": -160.0, "centre": "Si3", "centre's_charge": 1.6, "centre's_neighbours": [{"atoms": "Si3–Si2", "group": "SiH₂(O), which leaves", "length_ang": 2.345, "bond_order": 0.86, "charge": 0.73}, {"atoms": "Si3–F4", "group": "F", "length_ang": 1.74, "bond_order": 0.46, "charge": -0.66, "hydrogen_bonds_accepted": 0, "angle_from_the_leaving_atom": 88}, {"atoms": "Si3–F5", "group": "F", "length_ang": 1.738, "bond_order": 0.45, "charge": -0.63, "hydrogen_bonds_accepted": 1, "angle_from_the_leaving_atom": 94}, {"atoms": "Si3–F6", "group": "F", "length_ang": 1.651, "bond_order": 0.58, "charge": -0.61, "hydrogen_bonds_accepted": 0, "angle_from_the_leaving_atom": 123}, {"atoms": "Si3–O7", "group": "OH", "length_ang": 1.685, "bond_order": 0.68, "charge": -0.89, "hydrogen_bonds_accepted": 1, "angle_from_the_leaving_atom": 122}]}, {"point": "saddle 2", "what": "Between the two ends of its descents, Si3–O9 forms, Si3–Si2 breaks and H14 moves from O9 to O1.", "unstable_mode_per_cm": "125i", "that_mode_mostly_changes": ["Si2–Si3"], "free_energy_at_25_C_kJ_per_mol": {"ωB97M-V": 14.3, "PBE0-D3(BJ)": 29.9, "r²SCAN-D4": 22.2, "LC-ωPBE-D3(BJ)": 37.0, "CCSD(T)": 34.7, "ωB97M-V in C-PCM": 5.4}, "energy_without_thermal_terms_by_ωB97M-V_kJ_per_mol": -70.8, "centre": "Si3", "centre's_charge": 1.91, "centre's_neighbours": [{"atoms": "Si3–Si2", "group": "SiH₂(O), which leaves", "length_ang": 3.055, "bond_order": 0.26, "charge": 0.2}, {"atoms": "Si3–F4", "group": "F", "length_ang": 1.689, "bond_order": 0.53, "charge": -0.63, "hydrogen_bonds_accepted": 0, "angle_from_the_leaving_atom": 88}, {"atoms": "Si3–F5", "group": "F", "length_ang": 1.663, "bond_order": 0.55, "charge": -0.63, "hydrogen_bonds_accepted": 0, "angle_from_the_leaving_atom": 175}, {"atoms": "Si3–F6", "group": "F", "length_ang": 1.688, "bond_order": 0.53, "charge": -0.63, "hydrogen_bonds_accepted": 0, "angle_from_the_leaving_atom": 88}, {"atoms": "Si3–O8", "group": "OH", "length_ang": 1.718, "bond_order": 0.6, "charge": -0.88, "hydrogen_bonds_accepted": 1, "angle_from_the_leaving_atom": 77}, {"atoms": "Si3–O9", "group": "OH", "length_ang": 1.743, "bond_order": 0.58, "charge": -0.88, "hydrogen_bonds_accepted": 1, "angle_from_the_leaving_atom": 79}], "other_changing_bonds": [{"atoms": "O9–H14", "length_ang": 1.568, "bond_order": 0.16}]}, {"point": "intermediate 2", "what": "an intermediate with the bond broken and a new group on the centre", "molecules": "SiH₂O₂F₃⁻ + SiH₄O + 2 H₂O", "free_energy_at_25_C_kJ_per_mol": {"ωB97M-V": -27.4, "PBE0-D3(BJ)": -10.9, "r²SCAN-D4": -18.6, "LC-ωPBE-D3(BJ)": -2.0, "CCSD(T)": -15.4, "ωB97M-V in C-PCM": -32.6}, "energy_without_thermal_terms_by_ωB97M-V_kJ_per_mol": -107.1, "centre": "Si3", "centre's_charge": 2.0, "centre's_neighbours": [{"atoms": "Si3–Si2", "group": "SiH₂(O), which leaves", "length_ang": 4.931, "bond_order": 0, "charge": 0.14}, {"atoms": "Si3–F4", "group": "F", "length_ang": 1.737, "bond_order": 0.47, "charge": -0.63, "hydrogen_bonds_accepted": 1, "angle_from_the_leaving_atom": 82}, {"atoms": "Si3–F5", "group": "F", "length_ang": 1.695, "bond_order": 0.51, "charge": -0.65, "hydrogen_bonds_accepted": 0, "angle_from_the_leaving_atom": 98}, {"atoms": "Si3–F6", "group": "F", "length_ang": 1.643, "bond_order": 0.58, "charge": -0.61, "hydrogen_bonds_accepted": 0, "angle_from_the_leaving_atom": 83}, {"atoms": "Si3–O9", "group": "OH", "length_ang": 1.664, "bond_order": 0.72, "charge": -0.93, "hydrogen_bonds_accepted": 0, "angle_from_the_leaving_atom": 156}, {"atoms": "Si3–O10", "group": "OH", "length_ang": 1.672, "bond_order": 0.68, "charge": -0.88, "hydrogen_bonds_accepted": 1, "angle_from_the_leaving_atom": 35}]}, {"point": "saddle 3", "what": "Between the two ends of its descents, H16 moves from O8 to Si2, H17 moves from O10 to O8 and H19 moves from O1 to O10.", "unstable_mode_per_cm": "813i", "that_mode_mostly_changes": ["O8–H17", "O10–H17"], "free_energy_at_25_C_kJ_per_mol": {"ωB97M-V": -5.6, "PBE0-D3(BJ)": -0.4, "r²SCAN-D4": -15.2, "LC-ωPBE-D3(BJ)": 11.4, "CCSD(T)": 8.1, "ωB97M-V in C-PCM": -11.8}, "energy_without_thermal_terms_by_ωB97M-V_kJ_per_mol": -71.4, "centre": "Si3", "centre's_charge": 2.01, "centre's_neighbours": [{"atoms": "Si3–Si2", "group": "SiH₂(O), which leaves", "length_ang": 4.897, "bond_order": 0, "charge": 0.23}, {"atoms": "Si3–F4", "group": "F", "length_ang": 1.711, "bond_order": 0.48, "charge": -0.63, "hydrogen_bonds_accepted": 1, "angle_from_the_leaving_atom": 77}, {"atoms": "Si3–F5", "group": "F", "length_ang": 1.697, "bond_order": 0.51, "charge": -0.65, "hydrogen_bonds_accepted": 0, "angle_from_the_leaving_atom": 102}, {"atoms": "Si3–F6", "group": "F", "length_ang": 1.638, "bond_order": 0.59, "charge": -0.61, "hydrogen_bonds_accepted": 0, "angle_from_the_leaving_atom": 138}, {"atoms": "Si3–O9", "group": "OH", "length_ang": 1.661, "bond_order": 0.73, "charge": -0.92, "hydrogen_bonds_accepted": 0, "angle_from_the_leaving_atom": 100}, {"atoms": "Si3–O10", "group": "OH₂", "length_ang": 1.688, "bond_order": 0.62, "charge": -0.81, "hydrogen_bonds_accepted": 0, "angle_from_the_leaving_atom": 26}], "other_changing_bonds": [{"atoms": "O1–H19", "length_ang": 1.515, "bond_order": 0.2}, {"atoms": "Si2–H16", "length_ang": 2.128, "bond_order": 0.29}, {"atoms": "O8–H16", "length_ang": 1.067, "bond_order": 0.59}, {"atoms": "O8–H17", "length_ang": 1.216, "bond_order": 0.41}, {"atoms": "O10–H17", "length_ang": 1.204, "bond_order": 0.41}, {"atoms": "O10–H19", "length_ang": 1.034, "bond_order": 0.63}]}, {"point": "the products' complex", "molecules": "SiH₂O₂F₃⁻ + SiH₄O + 2 H₂O", "free_energy_at_25_C_kJ_per_mol": {"ωB97M-V": -199.1, "PBE0-D3(BJ)": -173.9, "r²SCAN-D4": -192.9, "LC-ωPBE-D3(BJ)": -183.2, "CCSD(T)": -195.4, "ωB97M-V in C-PCM": -207.2}, "energy_without_thermal_terms_by_ωB97M-V_kJ_per_mol": -276.3, "centre": "Si3", "centre's_charge": 2.0, "centre's_neighbours": [{"atoms": "Si3–Si2", "group": "SiH₃(O), which leaves", "length_ang": 4.838, "bond_order": 0, "charge": 1.03}, {"atoms": "Si3–F4", "group": "F", "length_ang": 1.687, "bond_order": 0.51, "charge": -0.64, "hydrogen_bonds_accepted": 0}, {"atoms": "Si3–F5", "group": "F", "length_ang": 1.718, "bond_order": 0.5, "charge": -0.66, "hydrogen_bonds_accepted": 0}, {"atoms": "Si3–F6", "group": "F", "length_ang": 1.644, "bond_order": 0.59, "charge": -0.61, "hydrogen_bonds_accepted": 0}, {"atoms": "Si3–O8", "group": "OH", "length_ang": 1.678, "bond_order": 0.68, "charge": -0.88, "hydrogen_bonds_accepted": 1}, {"atoms": "Si3–O9", "group": "OH", "length_ang": 1.675, "bond_order": 0.69, "charge": -0.89, "hydrogen_bonds_accepted": 1}]}], "barrier": {"at_25_C_kJ_per_mol": {"ωB97M-V": 94.7, "PBE0-D3(BJ)": 103.6, "r²SCAN-D4": 100.9, "LC-ωPBE-D3(BJ)": 112.6, "CCSD(T)": 108.7, "ωB97M-V in C-PCM": 90.8}, "range_over_the_methods_kJ_per_mol": 21.8, "that_range_as_percent_of_ωB97M-V's_barrier": 23, "by_ωB97M-V_it_runs": "from intermediate 1 to saddle 2", "its_parts_by_ωB97M-V_kJ_per_mol": {"energy_in_a_vacuum": 102.5, "the_continuum": -13.3, "zero_point_energy": -0.8, "thermal_enthalpy": -5.2, "minus_T_times_entropy": 11.4}, "the_same_rise_by_the_structures'_B3LYP-D4_kJ_per_mol": 108.1}, "rates": [{"celsius": 25, "barrier_by_ωB97M-V_kJ_per_mol": 94.7, "log10_of_the_rate_per_second_with_1_mol_per_L_of_etchant": {"ωB97M-V": -3.8, "PBE0-D3(BJ)": -5.4, "r²SCAN-D4": -4.9, "LC-ωPBE-D3(BJ)": -6.9, "CCSD(T)": -6.2, "ωB97M-V in C-PCM": -3.1}, "log10_of_the_dilute_rate_constant_from_the_separate_reactants_by_ωB97M-V_L_per_mol_s": "so high that the reactants' meeting would limit it"}, {"celsius": 80, "barrier_by_ωB97M-V_kJ_per_mol": 96.4, "log10_of_the_rate_per_second_with_1_mol_per_L_of_etchant": {"ωB97M-V": -1.4, "PBE0-D3(BJ)": -2.7, "r²SCAN-D4": -2.3, "LC-ωPBE-D3(BJ)": -4.1, "CCSD(T)": -3.5, "ωB97M-V in C-PCM": -0.8}}], "net_reaction": {"about": "That bond's reaction with the neutral reagent, between separate molecules in the continuum with no explicit water, each at 1 mol/L but for water, which is pure. Against eight measured equilibria, ωB97M-V's net reactions are 28 kJ/mol (109%) too favourable for the four in which HF replaces a borate's OH, and 6 (47%) off on average for the rest.", "smiles": "O + O[SiH2][Si](F)(F)F >> O[SiH3] + O[Si](F)(F)F", "free_energy_at_25_C_kJ_per_mol": {"ωB97M-V": -129.8, "PBE0-D3(BJ)": -112.2, "r²SCAN-D4": -127.8, "LC-ωPBE-D3(BJ)": -116.2, "CCSD(T)": -130.2, "ωB97M-V in C-PCM": -134.2}, "energy_without_thermal_terms_by_ωB97M-V_kJ_per_mol": -113.1}, "other_saddles_or_held_points": {"about": "These are the structures' own B3LYP-D4 energies, with no thermal terms, above the reactants' complex. None is on the paths above.", "list": [{"between": ["intermediate 1", "an adduct"], "is_a_saddle": true, "energy_kJ_per_mol": 15.6, "changing_bonds_ang": ["O–H 1.36", "O–H 1.09", "O–H 1.23", "O–H 1.19"]}, {"between": ["intermediate 1", "an adduct"], "is_a_saddle": true, "energy_kJ_per_mol": 30.7, "changing_bonds_ang": ["O–H 1.21", "Si–O 1.82", "O–H 1.22", "O–H 1.05", "O–H 1.46"]}, {"between": ["an intermediate with the bond broken and a new group on the centre", "a side reaction's product"], "is_a_saddle": true, "energy_kJ_per_mol": 42.7, "changing_bonds_ang": ["O–Si 2.50"]}, {"between": ["intermediate 2", "an adduct"], "is_a_saddle": true, "energy_kJ_per_mol": 48.8, "changing_bonds_ang": ["Si–Si 3.24"]}, {"between": ["intermediate 1", "an adduct"], "is_a_saddle": true, "energy_kJ_per_mol": 51.4, "changing_bonds_ang": ["O–H 1.08", "O–H 1.40", "O–H 2.38"]}, {"between": ["the products' complex", "an intermediate with the bond broken and a new group on the centre"], "is_a_saddle": true, "energy_kJ_per_mol": 52.3, "changing_bonds_ang": ["Si–H 1.90", "O–H 1.32", "O–H 1.18", "O–H 1.12"]}, {"between": ["intermediate 1", "an intermediate with the bond broken and a new group on the centre"], "is_a_saddle": true, "energy_kJ_per_mol": 53.6, "changing_bonds_ang": ["Si–Si 3.27"]}, {"between": ["intermediate 2", "an adduct"], "is_a_saddle": true, "energy_kJ_per_mol": 55.9, "changing_bonds_ang": ["Si–Si 3.44", "O–H 1.50", "O–H 1.03"]}]}, "starts_in_the_search": 7781, "series": ["SiF₃ bound to a substituted Si, in which what changes is the group that leaves", "SiF₃–SiH₂OH with each etchant"], "structures_ang": {"the separate cluster": ["O 0.726 1.926 -0.126", "Si 1.017 0.336 0.210", "Si -0.917 -0.915 -0.255", "F -1.420 -0.778 -1.772", "F -0.752 -2.492 -0.010", "F -2.179 -0.480 0.635", "H 0.068 2.417 0.393", "H 1.367 0.093 1.629", "H 2.088 -0.108 -0.704"], "the reactants' complex": ["O -0.104 0.135 1.227", "Si 0.640 1.530 0.979", "Si 1.180 1.710 -1.312", "F 2.008 3.032 -1.728", "F -0.085 1.726 -2.313", "F 2.089 0.500 -1.870", "O -1.360 -0.497 3.490", "O -2.227 -0.317 -0.438", "O -0.592 -1.839 -2.227", "O 0.846 -2.059 0.085", "H -2.257 -0.740 3.217", "H 1.950 1.692 1.674", "H -0.171 2.747 1.272", "H -0.896 -0.252 2.640", "H -1.779 -0.815 -1.153", "H -1.493 -0.136 0.203", "H 0.021 -1.938 -1.455", "H -0.111 -1.286 -2.861", "H 1.808 -1.965 0.015", "H 0.533 -1.229 0.555"], "saddle 1": ["O -0.068 0.320 -2.076", "Si 0.257 1.534 -1.030", "Si 1.941 0.539 0.285", "F 2.072 1.728 1.470", "F 1.651 -0.641 1.395", "F 3.537 0.575 -0.060", "O -1.973 -1.357 -1.268", "O -1.701 0.770 2.559", "O 1.778 -0.883 -1.082", "O -1.107 -1.640 1.329", "H -1.511 1.442 1.888", "H 0.734 2.790 -1.681", "H -0.909 1.924 -0.182", "H 1.601 -1.783 -0.763", "H -1.315 -0.692 -1.623", "H -1.405 -1.557 0.388", "H -2.828 -0.900 -1.279", "H 0.891 -0.502 -1.672", "H -0.139 -1.578 1.296", "H -1.506 -0.087 2.107"], "intermediate 1": ["O -0.180 2.381 0.131", "Si -1.281 1.579 -0.823", "Si -1.760 -0.644 -0.253", "F -2.696 -0.738 -1.717", "F -0.876 -0.578 1.242", "F -3.104 -1.074 0.605", "O -0.784 -1.930 -0.737", "O 1.865 -1.142 -1.121", "O 2.172 1.095 0.490", "O 1.243 -0.044 2.858", "H 0.701 1.935 0.261", "H -0.819 1.600 -2.245", "H -2.519 2.406 -0.773", "H 0.939 -1.455 -0.991", "H 2.104 0.319 -0.116", "H 1.922 -0.927 -2.064", "H 1.997 0.712 1.380", "H -1.047 -2.307 -1.591", "H 0.452 -0.315 2.346", "H 1.671 -0.873 3.118"], "saddle 2": ["O -0.148 0.040 -1.718", "Si 0.079 1.807 -1.172", "Si 1.791 0.563 1.031", "F 1.774 2.055 1.823", "F 2.632 -0.234 2.223", "F 3.162 1.070 0.186", "O -2.409 -1.136 -1.314", "O 0.185 0.246 1.550", "O 1.614 -0.778 -0.068", "O -1.593 -1.723 1.181", "H -0.191 0.963 2.079", "H -0.003 2.405 -2.571", "H -1.376 2.048 -0.802", "H 0.498 -0.482 -1.130", "H -1.070 -0.385 -1.627", "H -2.203 -1.395 -0.374", "H -3.157 -0.521 -1.255", "H 2.426 -0.948 -0.567", "H -1.120 -2.568 1.206", "H -0.893 -1.028 1.320"], "intermediate 2": ["O -0.019 0.141 -1.726", "Si 1.493 -0.742 -2.369", "Si -0.545 0.298 1.999", "F -1.979 0.432 1.029", "F 0.849 0.116 2.946", "F -0.791 -1.327 2.048", "O -2.366 -0.906 -1.315", "O 3.030 0.653 0.325", "O -1.221 1.259 3.177", "O 0.333 0.906 0.713", "H -0.928 -0.302 -1.738", "H 1.160 -0.503 -3.834", "H 0.890 -2.140 -2.312", "H -2.111 1.573 2.964", "H 3.467 -0.025 0.865", "H 2.834 0.196 -0.536", "H 1.318 0.872 0.794", "H -2.395 -0.464 -0.437", "H 0.088 0.492 -0.777", "H -3.106 -0.530 -1.816"], "saddle 3": ["O 0.094 -1.100 -1.401", "Si 1.473 -0.415 -2.259", "Si -0.787 0.339 2.020", "F -2.033 -0.278 1.023", "F 0.480 0.889 3.006", "F -1.363 -0.563 3.260", "O -2.566 -0.359 -1.689", "O 2.666 0.137 0.579", "O -1.377 1.872 1.777", "O 0.358 -0.384 1.012", "H -0.808 -0.898 -1.733", "H 0.796 0.701 -3.048", "H 1.631 -1.388 -3.421", "H -0.873 2.563 2.230", "H 3.258 -0.568 0.896", "H 2.558 -0.015 -0.472", "H 1.528 -0.111 0.930", "H -2.482 -0.225 -0.723", "H 0.114 -0.728 0.067", "H -2.667 0.533 -2.056"], "the products' complex": ["O -1.651 -0.840 -1.325", "Si -0.890 -0.385 -2.722", "Si 1.575 0.913 1.234", "F 1.203 0.499 -0.358", "F 1.981 1.330 2.851", "F 3.085 1.364 0.766", "O -0.358 -2.373 0.404", "O 1.327 -0.684 1.684", "O 0.359 2.064 1.210", "O -2.230 1.294 0.428", "H -1.152 -1.432 -0.688", "H 0.385 -1.124 -2.892", "H -1.787 -0.694 -3.864", "H 0.273 2.554 2.041", "H 1.447 -0.858 2.629", "H -0.634 1.075 -2.723", "H -1.327 1.577 0.686", "H 0.290 -1.783 0.867", "H -2.079 0.545 -0.186", "H 0.180 -3.043 -0.042"]}, "run_times": ["search by a learned potential (OrbMol-v2) plus a model of solvation, 2 runs (11 to 20 atoms): 298 to 1,011 s each on 16 vCPUs (AMD EPYC).", "convergence of saddles, with the descents to their ends, by B3LYP-D4 in C-PCM water, in PySCF, 18 runs (20 atoms): 74 to 602 s each on 8 vCPUs (AMD EPYC, Intel Xeon).", "relaxation of the lowest candidates by B3LYP-D4 in C-PCM water, in PySCF, 5 runs (20 atoms): 27 to 341 s each on 8 vCPUs (AMD EPYC, Intel Xeon).", "vibrations by B3LYP-D4 in C-PCM water, in PySCF, 8 runs (20 atoms): 236 to 664 s each on 16 vCPUs (AMD EPYC, Intel Xeon).", "def2-TZVPD single points in PySCF, in four functionals in SMD water, and in ωB97M-V also in C-PCM and a vacuum, 16 runs (3 to 20 atoms): 18 to 589 s each on 4 vCPUs (AMD EPYC, Intel Xeon).", "search by a learned potential (OrbMol-v2) plus a model of solvation, 4 runs (3 to 9 atoms): 10 to 172 s each on 4 vCPUs (AMD EPYC).", "relaxation of the lowest candidates by B3LYP-D4 in C-PCM water, in PySCF, 5 runs (3 to 11 atoms): 16 to 108 s each on 4 vCPUs (AMD EPYC).", "vibrations by B3LYP-D4 in C-PCM water, in PySCF, 5 runs (3 to 11 atoms): 7 to 118 s each on 4 vCPUs (AMD EPYC)."]}